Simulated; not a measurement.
{"formula": "Ba(OH)Br", "space_group": "Pnma", "property": "band gap", "method": {"name": "HSE06, without phonons or spin–orbit coupling, but for the values that name the coupling", "program": "dft"}, "structure": {"cell": {"a": 7.606, "b": 4.391, "c": 10.523}, "sites": [["Ba", "4c", 0.1966, 0.25, 0.0919], ["O", "4c", 0.3612, 0.25, 0.4624], ["H", "4c", 0.2645, 0.25, 0.4032], ["Br", "4c", 0.4654, 0.25, 0.8227]], "relaxed_in": "r²SCAN", "starting_structure": "a calculated one from the Materials Project"}, "values": {"band_gap_eV": 5.75, "gap_type": "direct", "valence_top_at": "Γ", "conduction_bottom_at": "Γ", "least_direct_gap_eV": 5.75, "band_gap_with_spin_orbit_eV": 5.67}, "ground_state": {"method": "r²SCAN", "program": "dft", "energy_above_hull_meV_per_atom": 0, "band_gap_eV": 5.06, "magnetic_order": "none"}, "notes_on_the_results": {"notes": ["The gap with spin–orbit coupling is HSE06's, less the 0.08 eV that the coupling takes from the gap in r²SCAN on this structure."], "on_the_method": {"known_error": "In our tests on crystals other than halides to which it gave 4 to 6 eV, HSE06 missed 14 measured band gaps by 0.4 eV on average, nearly always too narrow, and 28 edges of absorption by as much, either way."}}, "run_times": {"this_property": ["HSE06 single point with band energies (16 atoms, 20 k-points, bands at 6 k-points): 19 s on 16 vCPUs (AMD EPYC).", "r²SCAN+SOC single point with band energies (16 atoms, 36 k-points, with a search for the band edges over many further k-points): 16 s on 16 vCPUs (AMD EPYC).", "Together these used 9.3 vCPU-minutes.", "Of these, the runs added for a study of the band edges with spin–orbit coupling (methods run: r²SCAN+SOC) used 4.3 vCPU-minutes.", "A calculation may also rest on runs that weren't added for it."]}}